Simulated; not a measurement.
{"formula": "YVF6", "space_group": "Fm-3m", "property": "electric field gradients and quadrupole couplings", "method": {"name": "r²SCAN+U (U = 1 eV on V)", "program": "dft", "known_error": "In our tests on 74 crystals, none a known magnet or with a U, 83 quadrupole couplings lay typically 10% from the measured ones, but small ones can be far off, and in four salts with nearly degenerate d orbitals Fe's Mössbauer splittings were mostly 1.6 to 3 times too large."}, "notes": ["The gradients are for atoms at rest. Vzz is the tensor's principal value of largest size. A coupling is the size of eQVzz/h, for the isotope's tabulated quadrupole moment Q (Stone, IAEA, INDC(NDS)-0833, 2021).", "The gradients are those of the magnetic state, whose order, uneven filling of the orbitals or slight distortion can give a site a gradient or an asymmetry that the structure's symmetry forbids. Where it makes a site's atoms differ, the largest is given. An NQR line leaves out the hyperfine field of that order, which would split it.", "The remaining notes are on the crystal's structure and ground state.", "In our tests on five chlorides and bromides, the gap in r²SCAN with a U was up to 1.5 eV too narrow. We have tested no fluoride, whose gap may be several eV too narrow.", "r²SCAN+U can choose the wrong magnetic order, or give one to a crystal that really has none."], "caution": "The crystal's structure or ground state is in some doubt; see the notes after the results.", "values": {"sites": {"Y": {"Vzz_1e21_V_per_m2": 0.137, "asymmetry": 0.0}, "V": {"Vzz_1e21_V_per_m2": 8.49, "asymmetry": 0.0, "isotope": "51V", "quadrupole_coupling_size_MHz": 10.7, "highest_NQR_line_MHz": 2.29}, "F": {"Vzz_1e21_V_per_m2": 7.64, "asymmetry": 0.23, "Vzz_axis": "along ⟨100⟩ (along its bonds to V and Y)"}}}, "structure": {"cell": {"a": 8.222}, "sites": [["Y", "4a", 0, 0, 0], ["V", "4b", 0.5, 0.5, 0.5], ["F", "24e", 0.2641, 0, 0]], "relaxed_in": "r²SCAN+U (U = 1 eV on V)", "starting_structure": "a calculated one from the Open Quantum Materials Database"}, "ground_state": {"method": "r²SCAN+U", "program": "dft", "energy_above_hull_meV_per_atom": 53, "magnetic_order": "ferromagnetic", "kind_of_order_is_decided_in_this_method": false}, "notes_on_the_results": {"notes": ["By Löwdin's projections, F's p orbital along the axis of Vzz holds 1.80 electrons, and the two across it 1.92 each on average. These counts move charge from anions to cations, so they compare only between sites with like neighbours, and to about 0.03 electron. In our tests an imbalance of under 0.2 electron followed the gradient poorly.", "The remaining notes are on the crystal's structure and ground state.", "The magnetic order is undecided, since the lowest states are too close to rank with confidence.", "The gap depends on the order: in r²SCAN+U and on the same k-points, another state, with opposed spins and no net moment, has a gap that is 0.12 eV wider.", "The electrons with a U may settle in several states, and this is the lowest that a search found in this cell."]}, "run_times": {"this_property": ["r²SCAN+U single point with electric field gradients (8 atoms, 400 k-points, spin-polarised): 23 s on 4 vCPUs (AMD EPYC).", "r²SCAN+U single point (8 atoms, 400 k-points, spin-polarised): 28 s on 4 vCPUs (AMD EPYC).", "Together these used 3.4 vCPU-minutes."]}}